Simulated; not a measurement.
{"subject": "A step of wet etching: the Zn–O bond of Zn(OH)(H₂O)₂–OIn(OH)₂(H₂O), attacked in water by HF with H₃O⁺, with 3 further water molecules", "context": "The cluster is a free molecule that stands for one site of an oxide of In, Ga, Zn or Sn, such as IGZO or ITO, with no lattice to hold it. A metal starts with at most four neighbours here, fewer than it has in many solids, and so may react far more easily than its film. Its levels include its uptake of water, which is taken to be fast, so they aren't like for like with a nonmetal's. It can take up only the case's own few waters, which it shares with any second metal, so it may still have too few. The etchant is met in acidified HF. Clusters and etchants are crossed systematically, so this needn't be a workable etch, and one step's rate isn't a film's etch rate.", "cluster_smiles": "[OH][In]([OH])(<-[OH2])[O:2][Zn:1]([OH])(<-[OH2])<-[OH2]", "etchant_smiles": "[FH:3].[OH3+]", "numbered_atoms": "1 is the centre, 2 leaves it, and 3 or an atom like it attacks. Protons on N, O, S and halogens are free to move, so the names are of the starting forms.", "total_charge": 1, "method": {"search": "A learned potential (OrbMol-v2), with a correction for the solvent that we fitted to DFT, searched at random for the complexes, intermediates and saddles, with protons passing directly or by way of the other molecules. It kept only paths on which the named etchant breaks the named bond, though a water may bind the centre too, and which leave the cluster's other bonds whole. So an attack by another of the molecules, on another bond or on a capping group may be faster. It also left out structures with a further bridge to a metal, which can be much lower. Most of that search ran on a quicker network that we taught to copy the potential, which then refined the lowest. A second search tried more of the waters on each metal, and other ways of sharing them and their protons, at the minima and saddles of the likelier paths, and a third did so again at those that then seemed to decide the barrier. DFT converged those that seemed clearly lower, and ωB97M-V chose among them. B3LYP-D4 binds each of a metal's ligands about 10 kJ/mol more weakly than ωB97M-V. That, and its liking for H₃O⁺, were then allowed for in choosing those forms, the paths and the side wells. All structures are closed shells, so no path by way of radicals, or of the solid's own electrons and holes, was searched.", "structures_and_vibrations": "B3LYP-D4 in PySCF, in a C-PCM continuum of water with SMD's radii (but at least 2 Å for metals), then converged the lowest candidates, followed each saddle downhill to both its ends by relaxations in short steps, and gave the vibrations, by differences of its forces. Its basis is def2-SVP on H to F, and def2-TZVP on heavier atoms without the main groups' f functions, with diffuse functions on N, chalcogens and halogens. Every structure, vibration and energy here is from DFT or beyond. ", "energies": "Final energies are single points by PySCF, in the def2-TZVPD basis with density fitting, in SMD's continuum of water at 25 °C, with SMD18's radii for Br and I and at least 2 Å for each metal. Elements past Kr have def2's scalar-relativistic core potentials, and there is no other relativity, no spin–orbit coupling and no counterpoise correction. The second continuum is C-PCM, with 1.2 times the van der Waals radii (1.32 Å for H, and at least 2.4 Å for metals) and no surface tensions. The values in a vacuum are on the same structures. There most ions with two or more negative charges don't bind their last electrons, which only the basis holds in. CCSD(T) is a composite estimate of its basis limit in a vacuum, with ωB97M-V's solvation energy added: Hartree–Fock in quadruple zeta, MP2's correlation extrapolated from triple and quadruple zeta (both by PySCF), and Psi4's DLPNO-CCSD(T) less its local MP2 in triple zeta, with its normal cut-offs, but for a tight one on pairs and looser ones on triples. The bases are jun-cc-pV(n+d)Z for H, B to F and Al to Cl, cc-pwCVnZ for the d block, and aug-cc-pwCVnZ less its highest diffuse shell for the heavier p block, with core potentials from Cu on. The d block's outer cores and the heavier p block's d shells are correlated, and other cores are frozen. On 14 small reactions of ours, the local approximation was 0.014 eV (0.6% of their mean size) from canonical CCSD(T) on average, and at most 0.04 eV (3%), and bound every complex a little too weakly.", "charges_and_bond_orders": "Charges, Wiberg's bond orders (both in intrinsic atomic orbitals) and frontier levels are ωB97M-V's in SMD. Atoms are numbered by their lines in that point's own structure, and angles are in degrees.", "free_energies": "A free energy adds to each method's energy the zero-point and thermal terms of a rigid rotor and harmonic oscillator, with Grimme's free-rotor entropy for soft modes, at 1 mol/L. Each state is the lowest arrangement that was found for it, with no symmetry number or entropy of conformers, so values are for one bond. Changes of conformer and of hydrogen bonds, the moves of protons away from an intermediate's centre or within the reactants' and products' complexes, and a metal's uptake of water are all taken to be fast.", "barriers_and_rates": "The barrier is the largest rise in free energy along the path, from the separate reactants, their complex, or any intermediate that is reached before that rise's top. B3LYP-D4, with estimated thermal terms, judges which minima off the path are so reached. But where such a minimum seemed deep enough to raise the barrier, and its way in lay within about 30 kJ/mol of that top, ωB97M-V at 25 °C settles it for all methods. Every method's barrier is along the path that is lowest by ωB97M-V, which needn't be its own lowest. Rates are Eyring's, with no tunnelling or recrossing. The continuum is that of pure water at 25 °C at every temperature, which is a rough stand-in for a hot or concentrated bath, and its own entropy is counted in the energy. Bringing molecules together costs a gas's entropy here, so a barrier from the separate reactants probably grows too fast with temperature, by roughly 15 kJ/mol in 100 K, and these rates give no reliable activation energy."}, "known_errors": "These calculations missed their check against measurements, in every method. On 31 measured rates of molecules in water, ωB97M-V's barriers are 13 kJ/mol (17%) off on average, which is over a hundredfold in rate. It orders 49 of 53 clearly different pairs of molecules' rates rightly, but its differences are about as far off as the measured ones are large. Against 19 etch rates of Si, Ge and their compounds, each taken as one site's barrier, it's 27 kJ/mol (30%) off, and orders only 16 of 21 clear pairs rightly, so it doesn't predict selectivities. Its 22 activation energies are 30 kJ/mol (51%) too low on average. No molecule tested an oxidation, fluoride's attack on Si, or any bond of Si or Ge but Si–O, and nothing tested HfO₂, ZrO₂, a low-k film or any III–V compound but AlN. For metals, ωB97M-V's barriers are 15 kJ/mol (29%) too low on average for eight exchanges on dissolved Al and Ga. Against nine etch rates of metals' oxides they are 44 (54%) too low, and order only 8 of 14 clear pairs rightly. In our own tests, three new searches in place of the one, with an earlier and less thorough way of following them up, moved 102 barriers by 4 kJ/mol (6%) on average, 13 of them by over 10, and by at most 26. Converging and vibrating the structures again in a triple-zeta basis on every atom moved 21 smaller cases' barriers by 1.2 kJ/mol (1.4%) on average, and by at most 4. The forces leave out the grid's response. Adding it, on a finer grid, moved 34 structures' free energies by 0.3 kJ/mol on average (0.4% of a typical barrier), and by at most 3.", "separate_reactants": {"about": "The zero of every level is the cluster alone at 1 mol/L, and the etchant together with its waters at 1 mol/L, each in the continuum. That leaves out the coming together of HF and H₃O⁺ from a dilute bath, whose free energy is +21 kJ/mol by ωB97M-V at 1 mol/L, from three waters round each. The cluster's form has OH(In) and OH(In)(Zn) in place of the named form's O(In)(Zn) and OH₂(In), since none was found that is clearly lower by ωB97M-V. Its metal has taken up no more water there, so the other levels include any that it then binds.", "cluster": {"centre": "Zn2", "centre's_charge": 1.56, "centre's_neighbours": [{"atoms": "Zn2–O5", "group": "OH(In), which leaves", "length_ang": 1.995, "bond_order": 0.16, "charge": -1.03, "hydrogen_bonds_accepted": 0}, {"atoms": "Zn2–O1", "group": "OH", "length_ang": 1.892, "bond_order": 0.28, "charge": -1.2, "hydrogen_bonds_accepted": 0, "angle_from_the_leaving_atom": 127}, {"atoms": "Zn2–O3", "group": "OH₂", "length_ang": 2.065, "bond_order": 0.12, "charge": -0.85, "hydrogen_bonds_accepted": 0, "angle_from_the_leaving_atom": 99}, {"atoms": "Zn2–O4", "group": "OH₂", "length_ang": 2.064, "bond_order": 0.12, "charge": -0.85, "hydrogen_bonds_accepted": 0, "angle_from_the_leaving_atom": 97}], "highest_filled_eV": -10.295, "lowest_empty_eV": 0.027}, "etchant_with_its_waters": {"molecules": "HF + H₃O⁺ + 3 H₂O", "highest_filled_eV": -12.274, "imaginary_modes_counted_as_real_per_cm": ["30i"]}}, "mechanism": "binding first: the metal takes a new group, beside its waters or in place of one, and the bond breaks afterwards", "lowest_path_found": [{"point": "the reactants' complex", "molecules": "InZnH₁₉O₁₁²⁺ + F⁻", "free_energy_at_25_C_kJ_per_mol": {"ωB97M-V": -110.9, "PBE0-D3(BJ)": -79.7, "r²SCAN-D4": -103.5, "LC-ωPBE-D3(BJ)": -92.0, "ωB97M-V in C-PCM": -130.8}, "energy_without_thermal_terms_by_ωB97M-V_kJ_per_mol": -185.8, "centre": "Zn6", "centre's_charge": 1.57, "centre's_neighbours": [{"atoms": "Zn6–O5", "group": "OH(In), which leaves", "length_ang": 2.047, "bond_order": 0.14, "charge": -1.0, "hydrogen_bonds_accepted": 0}, {"atoms": "Zn6–O8", "group": "OH₂", "length_ang": 2.167, "bond_order": 0.1, "charge": -0.8, "hydrogen_bonds_accepted": 0, "angle_from_the_leaving_atom": 173}, {"atoms": "Zn6–O9", "group": "OH₂", "length_ang": 2.147, "bond_order": 0.11, "charge": -0.86, "hydrogen_bonds_accepted": 0, "angle_from_the_leaving_atom": 98}, {"atoms": "Zn6–O12", "group": "OH₂", "length_ang": 2.158, "bond_order": 0.11, "charge": -0.83, "hydrogen_bonds_accepted": 0, "angle_from_the_leaving_atom": 90}, {"atoms": "Zn6–O13", "group": "OH₂", "length_ang": 2.154, "bond_order": 0.11, "charge": -0.84, "hydrogen_bonds_accepted": 0, "angle_from_the_leaving_atom": 92}, {"atoms": "Zn6–O14", "group": "OH₂", "length_ang": 2.16, "bond_order": 0.1, "charge": -0.8, "hydrogen_bonds_accepted": 0, "angle_from_the_leaving_atom": 90}]}, {"point": "saddle 1", "what": "Between the two ends of its descents, Zn6–F10 forms.", "unstable_mode_per_cm": "96i", "that_mode_mostly_changes": ["Zn6–F10"], "free_energy_at_25_C_kJ_per_mol": {"ωB97M-V": -102.0, "PBE0-D3(BJ)": -74.0, "r²SCAN-D4": -97.3, "LC-ωPBE-D3(BJ)": -83.5, "ωB97M-V in C-PCM": -120.4}, "energy_without_thermal_terms_by_ωB97M-V_kJ_per_mol": -180.6, "centre": "Zn6", "centre's_charge": 1.57, "centre's_neighbours": [{"atoms": "Zn6–O5", "group": "OH(In), which leaves", "length_ang": 1.985, "bond_order": 0.17, "charge": -1.01, "hydrogen_bonds_accepted": 0}, {"atoms": "Zn6–O8", "group": "OH₂", "length_ang": 2.12, "bond_order": 0.12, "charge": -0.82, "hydrogen_bonds_accepted": 0, "angle_from_the_leaving_atom": 156}, {"atoms": "Zn6–O9", "group": "OH₂", "length_ang": 2.089, "bond_order": 0.13, "charge": -0.85, "hydrogen_bonds_accepted": 0, "angle_from_the_leaving_atom": 92}, {"atoms": "Zn6–F10", "group": "F", "length_ang": 2.572, "bond_order": 0.04, "charge": -0.69, "hydrogen_bonds_accepted": 3, "angle_from_the_leaving_atom": 92}, {"atoms": "Zn6–O12", "group": "OH₂", "length_ang": 2.115, "bond_order": 0.11, "charge": -0.81, "hydrogen_bonds_accepted": 0, "angle_from_the_leaving_atom": 107}, {"atoms": "Zn6–O14", "group": "OH₂", "length_ang": 2.155, "bond_order": 0.11, "charge": -0.82, "hydrogen_bonds_accepted": 0, "angle_from_the_leaving_atom": 89}]}, {"point": "intermediate 1", "what": "an intermediate with the bond whole, and a new group other than water on the metal", "molecules": "InZnH₁₇O₁₀F⁺ + H₂O", "free_energy_at_25_C_kJ_per_mol": {"ωB97M-V": -118.6, "PBE0-D3(BJ)": -86.4, "r²SCAN-D4": -111.8, "LC-ωPBE-D3(BJ)": -96.9, "ωB97M-V in C-PCM": -142.3}, "energy_without_thermal_terms_by_ωB97M-V_kJ_per_mol": -191.4, "centre": "Zn6", "centre's_charge": 1.57, "centre's_neighbours": [{"atoms": "Zn6–O5", "group": "OH(In), which leaves", "length_ang": 2.045, "bond_order": 0.14, "charge": -1.0, "hydrogen_bonds_accepted": 0}, {"atoms": "Zn6–O7", "group": "OH₂", "length_ang": 2.176, "bond_order": 0.1, "charge": -0.82, "hydrogen_bonds_accepted": 0, "angle_from_the_leaving_atom": 88}, {"atoms": "Zn6–O9", "group": "OH₂", "length_ang": 2.145, "bond_order": 0.11, "charge": -0.84, "hydrogen_bonds_accepted": 0, "angle_from_the_leaving_atom": 102}, {"atoms": "Zn6–F10", "group": "F", "length_ang": 2.02, "bond_order": 0.12, "charge": -0.79, "hydrogen_bonds_accepted": 1, "angle_from_the_leaving_atom": 92}, {"atoms": "Zn6–O13", "group": "OH₂", "length_ang": 2.186, "bond_order": 0.1, "charge": -0.8, "hydrogen_bonds_accepted": 0, "angle_from_the_leaving_atom": 170}, {"atoms": "Zn6–O14", "group": "OH₂", "length_ang": 2.197, "bond_order": 0.09, "charge": -0.8, "hydrogen_bonds_accepted": 0, "angle_from_the_leaving_atom": 91}], "imaginary_modes_counted_as_real_per_cm": ["34i"]}, {"point": "saddle 2", "what": "Between the two ends of its descents, Zn6–O5 breaks.", "unstable_mode_per_cm": "72i", "that_mode_mostly_changes": ["O5–Zn6"], "free_energy_at_25_C_kJ_per_mol": {"ωB97M-V": -83.8, "PBE0-D3(BJ)": -58.7, "r²SCAN-D4": -82.1, "LC-ωPBE-D3(BJ)": -65.1, "ωB97M-V in C-PCM": -104.6}, "energy_without_thermal_terms_by_ωB97M-V_kJ_per_mol": -160.5, "centre": "Zn6", "centre's_charge": 1.58, "centre's_neighbours": [{"atoms": "Zn6–O5", "group": "OH(In), which leaves", "length_ang": 2.875, "bond_order": 0, "charge": -0.93, "hydrogen_bonds_accepted": 1}, {"atoms": "Zn6–O7", "group": "OH₂", "length_ang": 2.074, "bond_order": 0.14, "charge": -0.85, "hydrogen_bonds_accepted": 0, "angle_from_the_leaving_atom": 100}, {"atoms": "Zn6–O9", "group": "OH₂", "length_ang": 2.089, "bond_order": 0.12, "charge": -0.81, "hydrogen_bonds_accepted": 0, "angle_from_the_leaving_atom": 159}, {"atoms": "Zn6–F10", "group": "F", "length_ang": 1.979, "bond_order": 0.14, "charge": -0.78, "hydrogen_bonds_accepted": 1, "angle_from_the_leaving_atom": 87}, {"atoms": "Zn6–O11", "group": "OH₂", "length_ang": 2.119, "bond_order": 0.12, "charge": -0.84, "hydrogen_bonds_accepted": 0, "angle_from_the_leaving_atom": 59}, {"atoms": "Zn6–O13", "group": "OH₂", "length_ang": 2.097, "bond_order": 0.12, "charge": -0.83, "hydrogen_bonds_accepted": 0, "angle_from_the_leaving_atom": 78}]}, {"point": "the products' complex", "molecules": "InH₉O₆ + ZnH₈O₄F⁺ + H₂O", "free_energy_at_25_C_kJ_per_mol": {"ωB97M-V": -98.7, "PBE0-D3(BJ)": -76.8, "r²SCAN-D4": -96.6, "LC-ωPBE-D3(BJ)": -84.3, "ωB97M-V in C-PCM": -116.0}, "energy_without_thermal_terms_by_ωB97M-V_kJ_per_mol": -162.8, "centre": "Zn6", "centre's_charge": 1.58, "centre's_neighbours": [{"atoms": "Zn6–O5", "group": "OH(In), which leaves", "length_ang": 3.808, "bond_order": 0, "charge": -0.91, "hydrogen_bonds_accepted": 1}, {"atoms": "Zn6–O8", "group": "OH₂", "length_ang": 2.035, "bond_order": 0.15, "charge": -0.86, "hydrogen_bonds_accepted": 0}, {"atoms": "Zn6–O9", "group": "OH₂", "length_ang": 2.135, "bond_order": 0.11, "charge": -0.83, "hydrogen_bonds_accepted": 0}, {"atoms": "Zn6–F10", "group": "F", "length_ang": 1.985, "bond_order": 0.14, "charge": -0.79, "hydrogen_bonds_accepted": 1}, {"atoms": "Zn6–O11", "group": "OH₂", "length_ang": 2.075, "bond_order": 0.13, "charge": -0.81, "hydrogen_bonds_accepted": 0}, {"atoms": "Zn6–O12", "group": "OH₂", "length_ang": 2.058, "bond_order": 0.14, "charge": -0.85, "hydrogen_bonds_accepted": 0}]}], "barrier": {"at_25_C_kJ_per_mol": {"ωB97M-V": 34.8, "PBE0-D3(BJ)": 27.7, "r²SCAN-D4": 29.7, "LC-ωPBE-D3(BJ)": 31.7, "ωB97M-V in C-PCM": 37.7}, "range_over_the_methods_kJ_per_mol": 10.0, "that_range_as_percent_of_ωB97M-V's_barrier": 29, "by_ωB97M-V_it_runs": "from intermediate 1 to saddle 2", "its_parts_by_ωB97M-V_kJ_per_mol": {"energy_in_a_vacuum": 16.1, "the_continuum": 14.8, "zero_point_energy": 0.2, "thermal_enthalpy": -4.0, "minus_T_times_entropy": 7.9}, "the_same_rise_by_the_structures'_B3LYP-D4_kJ_per_mol": 30.6}, "rates": [{"celsius": 25, "barrier_by_ωB97M-V_kJ_per_mol": 34.8, "log10_of_the_rate_per_second_with_1_mol_per_L_of_etchant_with_its_parts_together": {"ωB97M-V": 6.7, "PBE0-D3(BJ)": 7.9, "r²SCAN-D4": 7.6, "LC-ωPBE-D3(BJ)": 7.2, "ωB97M-V in C-PCM": 6.2}}, {"celsius": 80, "barrier_by_ωB97M-V_kJ_per_mol": 36.2, "log10_of_the_rate_per_second_with_1_mol_per_L_of_etchant_with_its_parts_together": {"ωB97M-V": 7.5, "PBE0-D3(BJ)": 8.6, "r²SCAN-D4": 8.3, "LC-ωPBE-D3(BJ)": 8.0, "ωB97M-V in C-PCM": 7.1}}], "another_path": {"mechanism": "binding first: the metal takes a new group, beside its waters or in place of one, and the bond breaks afterwards", "points": ["the reactants' complex", "saddle 1", "intermediate 1", {"point": "saddle 3", "what": "Between the two ends of its descents, H26 moves from O11 to O5.", "unstable_mode_per_cm": "580i", "that_mode_mostly_changes": ["O5–H26", "O11–H26"], "free_energy_at_25_C_kJ_per_mol": {"ωB97M-V": -77.3, "PBE0-D3(BJ)": -70.1, "r²SCAN-D4": -85.8, "LC-ωPBE-D3(BJ)": -70.7, "ωB97M-V in C-PCM": -81.8}, "energy_without_thermal_terms_by_ωB97M-V_kJ_per_mol": -146.9, "centre": "Zn6", "centre's_charge": 1.57, "centre's_neighbours": [{"atoms": "Zn6–O5", "group": "OH(In), which leaves", "length_ang": 2.08, "bond_order": 0.12, "charge": -0.86, "hydrogen_bonds_accepted": 1}, {"atoms": "Zn6–O8", "group": "OH₂", "length_ang": 2.042, "bond_order": 0.13, "charge": -0.85, "hydrogen_bonds_accepted": 0, "angle_from_the_leaving_atom": 95}, {"atoms": "Zn6–O9", "group": "OH", "length_ang": 1.921, "bond_order": 0.23, "charge": -1.07, "hydrogen_bonds_accepted": 1, "angle_from_the_leaving_atom": 107}, {"atoms": "Zn6–F10", "group": "F", "length_ang": 1.908, "bond_order": 0.18, "charge": -0.8, "hydrogen_bonds_accepted": 1, "angle_from_the_leaving_atom": 109}], "other_changing_bonds": [{"atoms": "O5–H26", "length_ang": 1.214, "bond_order": 0.42}, {"atoms": "O11–H26", "length_ang": 1.208, "bond_order": 0.42}]}, {"point": "intermediate 2", "what": "an intermediate with the bond whole, and a new group other than water on the metal", "molecules": "InZnH₁₅O₉F⁺ + 2 H₂O", "free_energy_at_25_C_kJ_per_mol": {"ωB97M-V": -89.0, "PBE0-D3(BJ)": -67.0, "r²SCAN-D4": -82.5, "LC-ωPBE-D3(BJ)": -71.8, "ωB97M-V in C-PCM": -101.6}, "energy_without_thermal_terms_by_ωB97M-V_kJ_per_mol": -162.3, "centre": "Zn6", "centre's_charge": 1.57, "centre's_neighbours": [{"atoms": "Zn6–O5", "group": "OH₂(In), which leaves", "length_ang": 2.344, "bond_order": 0.07, "charge": -0.75, "hydrogen_bonds_accepted": 0}, {"atoms": "Zn6–O4", "group": "OH₂", "length_ang": 2.164, "bond_order": 0.1, "charge": -0.81, "hydrogen_bonds_accepted": 0, "angle_from_the_leaving_atom": 178}, {"atoms": "Zn6–O8", "group": "OH₂", "length_ang": 2.1, "bond_order": 0.12, "charge": -0.84, "hydrogen_bonds_accepted": 0, "angle_from_the_leaving_atom": 88}, {"atoms": "Zn6–O9", "group": "OH₂", "length_ang": 2.106, "bond_order": 0.12, "charge": -0.83, "hydrogen_bonds_accepted": 0, "angle_from_the_leaving_atom": 90}, {"atoms": "Zn6–F10", "group": "F", "length_ang": 1.985, "bond_order": 0.14, "charge": -0.8, "hydrogen_bonds_accepted": 1, "angle_from_the_leaving_atom": 90}, {"atoms": "Zn6–O13", "group": "OH₂", "length_ang": 2.139, "bond_order": 0.12, "charge": -0.82, "hydrogen_bonds_accepted": 0, "angle_from_the_leaving_atom": 87}]}, {"point": "saddle 4", "what": "Between the two ends of its descents, Zn6–O5 breaks.", "unstable_mode_per_cm": "92i", "that_mode_mostly_changes": ["O5–Zn6"], "free_energy_at_25_C_kJ_per_mol": {"ωB97M-V": -83.9, "PBE0-D3(BJ)": -66.4, "r²SCAN-D4": -78.8, "LC-ωPBE-D3(BJ)": -71.6, "ωB97M-V in C-PCM": -101.2}, "energy_without_thermal_terms_by_ωB97M-V_kJ_per_mol": -153.8, "centre": "Zn6", "centre's_charge": 1.58, "centre's_neighbours": [{"atoms": "Zn6–O5", "group": "OH₂(In), which leaves", "length_ang": 3.163, "bond_order": 0, "charge": -0.74, "hydrogen_bonds_accepted": 0}, {"atoms": "Zn6–O4", "group": "OH₂", "length_ang": 2.104, "bond_order": 0.11, "charge": -0.81, "hydrogen_bonds_accepted": 0, "angle_from_the_leaving_atom": 178}, {"atoms": "Zn6–O8", "group": "OH₂", "length_ang": 2.066, "bond_order": 0.14, "charge": -0.85, "hydrogen_bonds_accepted": 0, "angle_from_the_leaving_atom": 79}, {"atoms": "Zn6–O9", "group": "OH₂", "length_ang": 2.084, "bond_order": 0.13, "charge": -0.84, "hydrogen_bonds_accepted": 0, "angle_from_the_leaving_atom": 86}, {"atoms": "Zn6–F10", "group": "F", "length_ang": 1.977, "bond_order": 0.15, "charge": -0.8, "hydrogen_bonds_accepted": 1, "angle_from_the_leaving_atom": 86}, {"atoms": "Zn6–O13", "group": "OH₂", "length_ang": 2.084, "bond_order": 0.13, "charge": -0.83, "hydrogen_bonds_accepted": 0, "angle_from_the_leaving_atom": 78}]}, "the products' complex"], "barrier_at_25_C_kJ_per_mol": {"ωB97M-V": 41.3, "PBE0-D3(BJ)": 20.0, "r²SCAN-D4": 33.0, "LC-ωPBE-D3(BJ)": 26.2, "ωB97M-V in C-PCM": 60.5}}, "net_reaction": {"about": "That bond's reaction with the neutral reagent, between separate molecules in the continuum with no explicit water, each at 1 mol/L but for water, which is pure. The form of [OH][Zn](<-[OH2])(<-[OH2])[O][In]([OH])([OH])<-[OH2] that is used has OH(In) and OH(In)(Zn) in place of the named form's O(In)(Zn) and OH₂(In), since none was found that is clearly lower by ωB97M-V. Against eight measured equilibria, ωB97M-V's net reactions are 28 kJ/mol (109%) too favourable for the four in which HF replaces a borate's OH, and 6 (47%) off on average for the rest. Against the NBS tables (Wagman et al., J. Phys. Chem. Ref. Data 11, Suppl. 2, 1982), ωB97M-V in SMD hydrates a lone HF 14 kJ/mol (43%) too weakly, and a water 4 kJ/mol (16%) too strongly, which by itself makes the side with HF too high.", "smiles": "F + [OH][Zn](<-[OH2])(<-[OH2])[O][In]([OH])([OH])<-[OH2] >> [OH][In]([OH])([OH])<-[OH2] + [OH][Zn](<-[OH2])(<-[OH2])[F]", "free_energy_at_25_C_kJ_per_mol": {"ωB97M-V": 4.4, "PBE0-D3(BJ)": 12.3, "r²SCAN-D4": 11.6, "LC-ωPBE-D3(BJ)": 6.2, "CCSD(T)": 4.6, "ωB97M-V in C-PCM": 24.1}, "energy_without_thermal_terms_by_ωB97M-V_kJ_per_mol": 38.9}, "starts_in_the_search": 10948, "series": ["Zn(OH)(H₂O)₂ bound to a metal through O, in which what changes is the group that leaves", "Zn(OH)(H₂O)₂–OIn(OH)₂(H₂O) with each etchant"], "structures_ang": {"the separate cluster": ["O -0.963 1.696 3.061", "Zn -0.475 0.694 1.532", "O 1.407 -0.132 1.733", "O -1.546 -1.022 1.121", "O -0.326 1.356 -0.344", "In 0.447 -0.054 -1.745", "O 0.834 0.687 -3.608", "O 2.078 -0.802 -0.687", "O -1.106 -1.399 -1.400", "H -1.782 2.187 2.902", "H 1.758 -0.433 0.825", "H 1.451 -0.904 2.319", "H 0.118 2.216 -0.406", "H -2.498 -0.946 1.291", "H -0.008 0.839 -4.066", "H 2.913 -0.426 -1.006", "H -1.442 -1.255 0.132", "H -0.860 -2.301 -1.656"], "the reactants' complex": ["O 3.184 -2.362 -0.429", "In 1.501 -1.143 -0.431", "O 0.186 -2.928 -1.218", "O 2.057 -0.886 -2.704", "O -0.162 0.057 -0.958", "Zn -1.447 0.891 0.400", "O 0.739 -1.378 1.547", "O -3.006 1.697 1.670", "O -0.063 1.096 2.030", "F 1.502 2.746 0.733", "O 2.730 0.740 -0.155", "O -1.842 -1.065 1.219", "O -0.881 2.884 -0.193", "O -3.040 0.827 -1.057", "H 3.298 -2.741 0.455", "H 0.576 -3.793 -1.006", "H 2.719 -1.534 -2.997", "H 1.301 -1.004 -3.303", "H 0.384 0.206 2.040", "H -3.276 2.594 1.413", "H -2.715 1.779 2.593", "H -0.695 -2.938 -0.807", "H 0.618 1.733 1.692", "H 0.086 2.945 0.071", "H 2.247 1.561 0.207", "H 0.089 0.712 -1.626", "H 3.510 0.606 0.405", "H -0.909 -1.394 1.398", "H -2.212 -1.665 0.553", "H 1.221 -2.033 2.071", "H -0.907 3.009 -1.154", "H -2.878 0.178 -1.761", "H -3.915 0.604 -0.698"], "saddle 1": ["O 2.506 -2.857 1.431", "In 1.363 -1.186 0.948", "O -0.107 -2.361 -0.325", "O 0.732 0.244 -2.764", "O 0.571 0.734 0.440", "Zn -1.325 1.140 0.012", "O 0.056 -1.139 2.624", "O -3.166 0.935 -1.019", "O -2.024 -0.079 1.558", "F -1.411 -0.747 -1.734", "O 2.458 -1.002 -1.089", "O -1.821 2.902 1.070", "O 3.089 0.090 1.884", "O -0.644 2.350 -1.637", "H 2.898 -3.222 0.625", "H -0.714 -2.878 0.228", "H 0.829 0.095 -3.717", "H -0.110 -0.220 -2.488", "H -1.246 -0.560 2.027", "H -3.897 0.618 -0.465", "H -2.821 0.143 -1.504", "H -0.687 -1.747 -0.886", "H -2.634 -0.771 1.261", "H 2.781 0.911 2.303", "H 1.892 -0.522 -1.756", "H 1.170 1.196 -0.164", "H 3.280 -0.489 -1.020", "H -1.918 2.775 2.029", "H -1.189 3.632 0.969", "H -0.061 -2.023 3.001", "H 3.583 -0.385 2.573", "H -0.074 1.770 -2.196", "H -1.359 2.653 -2.219"], "intermediate 1": ["O -0.858 0.366 1.994", "In 0.323 1.747 0.854", "O 0.673 3.245 2.245", "O 2.354 0.772 1.152", "O 0.266 0.511 -0.870", "Zn 0.506 -1.517 -0.789", "O -1.607 -1.711 -1.271", "O -1.693 2.659 0.087", "O 0.003 -1.945 1.252", "F 2.439 -1.325 -0.235", "O 1.324 3.274 -0.609", "O -2.846 0.164 0.282", "O 0.630 -3.683 -1.056", "O 1.026 -1.563 -2.923", "H -0.958 0.620 2.923", "H 0.164 3.050 3.046", "H 2.536 0.548 2.078", "H 2.436 -0.094 0.621", "H -2.136 -1.076 -0.720", "H -1.633 3.050 -0.799", "H -2.307 1.888 0.005", "H -0.327 -1.076 1.658", "H 0.818 -2.162 1.730", "H 1.101 -0.662 -3.277", "H 1.867 2.847 -1.292", "H -2.212 0.168 1.061", "H 1.914 3.906 -0.165", "H -1.957 -2.591 -1.065", "H -3.728 -0.011 0.642", "H 1.455 -3.979 -1.474", "H 0.588 -4.163 -0.213", "H -0.513 0.734 -1.400", "H 0.351 -1.992 -3.473"], "saddle 2": ["O -1.234 1.333 0.831", "In 0.745 1.769 0.097", "O 1.023 3.650 0.931", "O 1.869 0.661 1.717", "O 0.930 0.013 -1.038", "Zn -0.244 -2.124 0.485", "O -1.634 -1.058 1.596", "O -0.278 2.621 -1.857", "O -0.779 -4.069 1.033", "F 1.138 -1.750 1.851", "O 1.300 -2.505 -0.915", "O -2.264 0.651 -1.487", "O -1.574 -1.941 -1.126", "O 2.803 2.315 -0.903", "H -1.605 2.059 1.353", "H 0.251 3.869 1.473", "H 1.766 1.064 2.594", "H 1.581 -0.308 1.809", "H -1.429 -1.141 2.539", "H -1.076 2.056 -1.977", "H -0.613 3.524 -1.732", "H -0.031 -4.664 1.211", "H -1.333 -4.534 0.384", "H 3.417 2.782 -0.311", "H 2.113 -2.780 -0.462", "H -3.213 0.813 -1.601", "H 1.384 -1.506 -1.066", "H -1.505 -0.064 1.370", "H -2.035 0.951 -0.556", "H -1.864 -1.003 -1.304", "H -1.192 -2.258 -1.960", "H 0.296 0.045 -1.769", "H 3.286 1.529 -1.209"], "the products' complex": ["O 0.631 -0.456 1.494", "In 1.187 -1.567 -0.246", "O 3.128 -2.112 0.265", "O 0.484 -3.590 0.726", "O -0.736 -1.481 -1.080", "Zn -0.931 2.237 -0.277", "O 1.732 -2.801 -2.199", "O -2.068 0.651 -0.855", "O -2.192 2.378 1.441", "F 0.221 2.072 -1.884", "O -1.482 4.180 -0.749", "O 0.685 2.042 0.982", "O 1.910 0.245 -1.420", "O -1.871 -0.102 2.354", "H -1.876 -0.245 3.312", "H 3.450 -1.515 0.957", "H -0.274 -3.992 0.270", "H 1.173 -4.275 0.738", "H 2.518 -3.358 -2.070", "H -1.520 -0.227 -0.959", "H -2.787 0.444 -0.239", "H -2.118 1.489 1.896", "H -1.877 3.032 2.085", "H -2.381 4.446 -0.492", "H -1.386 4.431 -1.683", "H 1.201 -0.700 2.239", "H 1.228 0.962 -1.638", "H 0.734 1.045 1.233", "H 1.512 2.230 0.511", "H 2.323 -0.008 -2.260", "H 1.036 -3.406 -2.502", "H -0.725 -1.752 -2.009", "H -0.933 -0.296 2.060"], "saddle 3": ["O -0.519 1.853 2.295", "In -0.819 -0.230 1.511", "O -0.044 -1.160 3.184", "O -1.302 -2.348 0.772", "O 1.164 -0.210 0.382", "Zn 1.721 1.666 -0.321", "O -1.666 0.529 -0.263", "O 0.109 1.866 -1.558", "O 1.459 2.912 1.117", "F 3.261 1.477 -1.432", "O 1.083 -1.624 -1.582", "O 2.456 -0.171 -3.303", "O -1.570 -1.599 -1.809", "O -2.922 -0.167 2.471", "H -0.385 1.864 3.256", "H 0.363 -0.494 3.759", "H -0.581 -2.981 0.926", "H -1.451 -2.330 -0.206", "H 2.238 2.983 1.688", "H 0.240 1.443 -2.422", "H -0.658 1.365 -1.105", "H 2.855 0.469 -2.656", "H 0.314 2.320 1.874", "H -2.218 -1.733 -2.516", "H 0.124 -1.655 -1.846", "H 1.130 -0.940 -0.587", "H 1.585 -1.127 -2.299", "H 1.841 -0.570 0.979", "H 3.204 -0.627 -3.718", "H -2.491 1.008 -0.091", "H -1.762 -0.719 -1.371", "H -3.105 -0.936 3.038", "H -3.654 -0.136 1.832"], "intermediate 2": ["O -0.894 0.974 2.295", "In -1.379 -0.840 1.423", "O -0.911 -2.614 2.337", "O 1.479 2.894 -2.161", "O 0.647 -0.767 0.332", "Zn 1.121 1.135 -0.953", "O -2.112 -0.844 -0.537", "O 0.714 2.285 0.757", "O -0.908 1.266 -1.504", "F 3.043 0.974 -0.486", "O -0.227 -2.218 -1.825", "O 2.953 -0.588 1.558", "O 1.338 -0.176 -2.629", "O -3.558 -0.828 2.235", "H 0.074 1.809 1.389", "H -1.651 -2.894 2.898", "H 1.162 2.813 -3.075", "H 2.422 3.113 -2.239", "H -1.453 0.483 -1.176", "H 1.520 2.452 1.268", "H 3.161 0.022 0.794", "H -1.691 1.456 2.564", "H -1.326 2.052 -1.121", "H 0.788 -0.990 -2.495", "H -0.409 -3.119 -2.128", "H 0.638 -1.511 -0.311", "H -1.076 -1.846 -1.460", "H 1.477 -0.857 0.893", "H 3.561 -1.337 1.473", "H -3.076 -0.926 -0.584", "H 2.253 -0.489 -2.702", "H -4.074 -0.051 1.958", "H -3.606 -0.835 3.206"], "saddle 4": ["O -0.942 0.858 2.206", "In -1.418 -1.011 1.446", "O -1.482 -2.698 2.615", "O 1.292 2.953 -2.443", "O 0.690 -1.202 0.734", "Zn 1.077 1.318 -1.138", "O -1.940 -1.080 -0.581", "O 0.561 2.226 0.645", "O -0.943 1.096 -1.603", "F 2.974 1.267 -0.586", "O 0.048 -2.397 -1.729", "O 2.933 -0.135 1.578", "O 1.462 -0.268 -2.435", "O -3.684 -0.762 1.950", "H -0.054 1.696 1.270", "H -0.591 -3.078 2.662", "H 2.032 3.545 -2.229", "H 0.514 3.530 -2.525", "H -1.378 0.261 -1.226", "H 1.355 2.430 1.163", "H 3.063 0.419 0.756", "H -1.737 1.332 2.492", "H -1.468 1.836 -1.261", "H 0.936 -1.098 -2.251", "H -0.156 -3.143 -2.312", "H 0.852 -1.796 -0.022", "H -0.819 -2.028 -1.400", "H 1.559 -0.871 1.111", "H 3.696 -0.730 1.621", "H -2.889 -1.224 -0.717", "H 2.394 -0.522 -2.347", "H -4.064 0.081 1.650", "H -3.872 -0.803 2.903"]}, "run_times": ["search by a learned potential (OrbMol-v2) plus a model of solvation (33 atoms): 794 s on 32 vCPUs (Intel Xeon).", "convergence of saddles, with the descents to their ends, by B3LYP-D4 in C-PCM water, in PySCF, 8 runs (33 atoms): 601 to 1,394 s each on 16 vCPUs (AMD EPYC, Intel Xeon).", "relaxation of the lowest candidates by B3LYP-D4 in C-PCM water, in PySCF, 10 runs (33 atoms): 148 to 903 s each on 16 vCPUs (AMD EPYC, Intel Xeon).", "search by a learned potential (OrbMol-v2) plus a model of solvation, 7 runs (15 to 33 atoms): 100 to 1,560 s each on 16 vCPUs (AMD EPYC, Intel Xeon).", "vibrations by B3LYP-D4 in C-PCM water, in PySCF, 10 runs (33 atoms): 1,083 to 1,590 s each on 32 vCPUs (AMD EPYC, Intel Xeon).", "def2-TZVPD single points in PySCF, in four functionals in SMD water, and in ωB97M-V also in C-PCM and a vacuum, 15 runs (33 atoms): 1,027 to 1,734 s each on 8 vCPUs (AMD EPYC, Intel Xeon).", "relaxation of the lowest candidates by B3LYP-D4 in C-PCM water, in PySCF (18 atoms): 431 s on 8 vCPUs (AMD EPYC).", "vibrations by B3LYP-D4 in C-PCM water, in PySCF (18 atoms): 409 s on 16 vCPUs (AMD EPYC).", "relaxation of the lowest candidates by B3LYP-D4 in C-PCM water, in PySCF, 8 runs (2 to 15 atoms): 12 to 272 s each on 4 vCPUs (AMD EPYC, Intel Xeon).", "vibrations by B3LYP-D4 in C-PCM water, in PySCF, 4 runs (2 to 15 atoms): 7 to 311 s each on 4 vCPUs (AMD EPYC).", "search by a learned potential (OrbMol-v2) plus a model of solvation, 3 runs (2 to 10 atoms): 11 to 288 s each on 4 vCPUs (AMD EPYC).", "def2-TZVPD single points in PySCF, in four functionals in SMD water, and in ωB97M-V also in C-PCM and a vacuum, 5 runs (2 to 18 atoms): 11 to 536 s each on 4 vCPUs (AMD EPYC)."]}